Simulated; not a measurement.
{"formula": "MgFeRhIr", "space_group": "F-43m", "property": "magnetic ground state among collinear orders", "method": {"name": "r²SCAN", "program": "dft", "known_error": "On metals of V to Ni other than oxides and halides in our tests, it told rightly whether a magnet has a net moment or is an antiferromagnet in 82 of 96, made strong magnets' net moments 14% too large on average, and gave moments to 13 of 22 that have no magnetic order. Its competing phases and elements may have used any of our builds. Put on one zero, their energies agreed within 0.13 meV per atom in nine of ten, but about one magnetic run in fifty ended in another state."}, "notes": ["The moments are spins alone, and a site's is that within a sphere whose radius is about 0.4 of its atom's shortest bond.", "The values with spin–orbit coupling rest on a further run, with no atom moved and the spins started along c. All the others leave it out.", "The polarisation is averaged over about 0.1 eV.", "Moments that are too large can reverse the polarisation's sign, as they do in iron.", "r²SCAN puts the magnetic metals Cr, Fe and Co too low in energy beside many of their compounds, so one that has been made can seem unstable, most of all where that element is among its competing phases.", "In our tests r²SCAN made most magnetic metals' net moments too large, a few by over half. A weak moment can be several times too large, and even a large one may not be real."], "caution": "Some of these results are doubtful; see the notes after them.", "values": {"magnetic_order": "ferromagnetic", "kind_of_order_is_decided_in_this_method": true, "net_moment_μB_per_formula_unit": 4.23, "magnetisation_T": 0.89, "site_moments_μB": {"Fe": 3.41, "Rh": 0.55, "Ir": 0.51}, "spin_polarisation_at_fermi_level_percent": 31, "with_spin_orbit": {"sizes_of_spin_moments_μB": {"Fe": 3.41, "Rh": 0.55, "Ir": 0.49}, "net_spin_moment_μB_per_formula_unit": 4.22}, "without_it_on_the_same_k_points": {"sizes_of_spin_moments_μB": {"Fe": 3.42, "Rh": 0.55, "Ir": 0.51}, "net_spin_moment_μB_per_formula_unit": 4.24}, "list_of_orders": [{"order": "parallel spins", "energy_meV_per_magnetic_atom": 0}, {"order": "spins opposed in 1/4 of the Fe–Fe pairs at 4.28 Å and half at 6.06 Å", "energy_meV_per_magnetic_atom": 46}, {"order": "spins opposed in half of the Fe–Fe pairs at 4.28 Å and all at 6.06 Å", "energy_meV_per_magnetic_atom": 151}, {"order": "spins opposed in 2/3 of the Fe–Fe pairs at 4.28 Å and none at 6.06 Å", "energy_meV_per_magnetic_atom": 174}]}, "structure": {"cell": {"a": 6.059}, "sites": [["Mg", "4a", 0, 0, 0], ["Fe", "4b", 0.5, 0.5, 0.5], ["Rh", "4c", 0.25, 0.25, 0.25], ["Ir", "4d", 0.75, 0.75, 0.75]], "relaxed_in": "r²SCAN", "starting_structure": "a calculated one from the Alexandria database"}, "ground_state": {"method": "r²SCAN", "program": "dft", "energy_above_hull_meV_per_atom": 14}, "notes_on_the_results": {"notes": ["By their coarse meshes of k-points, the list's energies can be several meV off.", "This is the lowest state found from seven collinear starts. The list's distances and energies, per Fe, are from rougher runs with fewer k-points, on the structure relaxed from parallel spins. With the two compared states relaxed and with the full k-points, the best other state lies 45 meV per Fe higher. The best other state turns over less often than the simplest orders do, as with two layers up and two down, or unevenly, as with one spin in four. Against parallel spins, the lowest of the simplest lies at +149 meV per Fe with the full k-points. The list leaves out further states, from +192 up."]}}